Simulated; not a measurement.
{"formula": "Ag(BF4)2", "space_group": "C2/m", "property": "magnetic ground state among collinear orders", "method": {"name": "r²SCAN+rVV10", "program": "dft", "known_error": "On insulators without a U in our tests, it told rightly whether a magnet has a net moment or is an antiferromagnet in 124 of 135, missed measured ordered moments by 0.4 μB on average, and gave an order to 9 of 22 that really have none. Its competing phases and elements may have used any of our builds. Put on one zero, their energies agreed within 0.13 meV per atom in nine of ten, but about one magnetic run in fifty ended in another state."}, "notes": ["The moments are spins alone, and a site's is that within a sphere whose radius is about 0.4 of its atom's shortest bond.", "A label such as F1 counts that element's sites, in the structure's order.", "Without a U, the gap in r²SCAN+rVV10 of a compound with moments on an open d shell can be several times too narrow."], "caution": "Some of these results are doubtful; see the notes after them.", "structure": {"cell": {"a": 8.706, "b": 5.93, "c": 4.756, "beta": 92.8}, "sites": [["Ag", "2a", 0, 0, 0], ["B", "4i", 0.3182, 0, 0.671], ["F", "4i", 0.1465, 0, 0.67], ["F", "4i", 0.3519, 0, 0.3964], ["F", "8j", 0.1334, 0.3076, 0.1838]], "relaxed_in": "r²SCAN+rVV10", "starting_structure": "a calculated one from the Alexandria database"}, "values": {"magnetic_order": "ferromagnetic", "kind_of_order_is_decided_in_this_method": false, "net_moment_μB_per_formula_unit": 1.0, "magnetisation_T": 0.095, "site_moments_μB": {"Ag": 0.61, "F1": 0.1}, "list_of_orders": [{"order": "parallel spins", "energy_meV_per_magnetic_atom": 0}, {"order": "spins opposed in none of the Ag–Ag pairs at 4.76 Å and half at 5.27 Å", "energy_meV_per_magnetic_atom": 0.0}, {"order": "spins opposed in all of the Ag–Ag pairs at 4.76 Å and none at 5.27 Å", "energy_meV_per_magnetic_atom": 0.1}, {"order": "spins opposed in all of the Ag–Ag pairs at 4.76 Å and half at 5.27 Å", "energy_meV_per_magnetic_atom": 0.2}]}, "ground_state": {"method": "r²SCAN+rVV10", "program": "dft", "energy_above_hull_meV_per_atom": 11}, "notes_on_the_results": {"notes": ["By their coarse meshes of k-points, the list's energies can be several meV off.", "The lowest orders that were compared lie within 1 meV per magnetic atom of each other, so in this method the crystal would order only below about 10 K, if at all, unless other pairs of spins couple more strongly.", "In a separate calculation of its elastic constants at 0 K, a strain lowered the structure's energy, so it came out mechanically unstable. These values are for it undistorted.", "The crystal's relaxation moved far from the starting structure.", "The magnetic order is undecided, since the lowest states are too close to rank with confidence. One of them has opposed spins and no net moment, and the values are for another.", "This is the lowest state found from 11 collinear starts. The list's distances and energies, per Ag, are from rougher runs with fewer k-points, on the structure relaxed from parallel spins. With the full k-points, and relaxed only where that promised a gain, the best other state lies within 0.1 meV per Ag of it. The gap depends on the order: in r²SCAN+rVV10 and on the same k-points, another state, with opposed spins and no net moment, has a gap that is 0.16 eV wider. The list leaves out further states, from +0.8 up."]}}